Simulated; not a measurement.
{"formula": "CsK2FeH6", "space_group": "I4/mmm", "property": "electric field gradients and quadrupole couplings", "method": {"name": "r²SCAN", "program": "dft", "known_error": "In our tests on 74 crystals, none a known magnet or with a U, 83 quadrupole couplings lay typically 10% from the measured ones, but small ones can be far off, and in four salts with nearly degenerate d orbitals Fe's Mössbauer splittings were mostly 1.6 to 3 times too large."}, "notes": ["The gradients are for atoms at rest. Vzz is the tensor's principal value of largest size. A coupling is the size of eQVzz/h, for the isotope's tabulated quadrupole moment Q (Stone, IAEA, INDC(NDS)-0833, 2021). A site's number counts its element's sites in the structure's order.", "The gradients are those of the magnetic state, whose order, uneven filling of the orbitals or slight distortion can give a site a gradient or an asymmetry that the structure's symmetry forbids. Where it makes a site's atoms differ, the largest is given. An NQR line leaves out the hyperfine field of that order, which would split it.", "Our tests had no ²H.", "The remaining notes are on the crystal's structure and ground state.", "r²SCAN can choose the wrong magnetic order, or give one to a crystal that really has none.", "r²SCAN puts the magnetic metals Cr, Fe and Co too low in energy beside many of their compounds, so this crystal's energy above the hull may be too high."], "caution": "The crystal's structure or ground state is in some doubt; see the notes after the results.", "structure": {"cell": {"a": 5.739, "c": 9.253}, "sites": [["Cs", "2a", 0, 0, 0], ["K", "4d", 0, 0.5, 0.25], ["Fe", "2b", 0, 0, 0.5], ["H", "4e", 0, 0, 0.3244], ["H", "8j", 0.2218, 0.5, 0]], "relaxed_in": "r²SCAN", "starting_structure": "a calculated one, made by putting other elements into a structure from the Materials Project or the Crystallography Open Database and relaxing it with the learned potential PET-OMat"}, "values": {"sites": {"Cs": {"Vzz_1e21_V_per_m2": 7.04, "asymmetry": 0.0, "isotope": "133Cs", "quadrupole_coupling_size_MHz": 0.584, "highest_NQR_line_MHz": 0.125}, "K": {"Vzz_1e21_V_per_m2": -2.17, "asymmetry": 0.0, "Vzz_axis": "along c", "isotope": "39K", "quadrupole_coupling_size_MHz": 3.16, "highest_NQR_line_MHz": 1.58}, "Fe": {"Vzz_1e21_V_per_m2": -13.0, "asymmetry": 0.0}, "H1": {"Vzz_1e21_V_per_m2": 0.92, "asymmetry": 0.0, "isotope": "2H", "quadrupole_coupling_size_MHz": 0.064, "highest_NQR_line_MHz": 0.048}, "H2": {"Vzz_1e21_V_per_m2": 0.96, "asymmetry": 0.09, "isotope": "2H", "quadrupole_coupling_size_MHz": 0.066, "highest_NQR_line_MHz": 0.051}}}, "ground_state": {"method": "r²SCAN", "program": "dft", "energy_above_hull_meV_per_atom": 33, "magnetic_order": "antiferromagnetic"}, "notes_on_the_results": {"notes": ["The remaining notes are on the crystal's structure and ground state.", "Without a U, the gap in r²SCAN of a compound with moments on an open d shell can be several times too narrow."]}, "run_times": {"this_property": ["r²SCAN single point with electric field gradients (20 atoms, 128 k-points, spin-polarised): 32 s on 16 vCPUs (Intel Xeon)."]}}